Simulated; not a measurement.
{"formula": "YFeCuGe2", "space_group": "I-4m2", "property": "plasma frequency and Fermi velocity", "method": {"name": "r²SCAN", "program": "The DFT code and BoltzTraP2 26.3.1", "known_error": "In our tests on 28 metals, its plasma frequencies missed the measured ones by 13% in the median and were mostly too high, most of all in the magnets Fe and FeSn, at 1.7 and 2.6 times the measured."}, "notes": ["BoltzTraP2 interpolated the bands from 236 irreducible k-points. The sums over the Fermi surface are at 300 K, without spin–orbit coupling, averaged over magnetic domains. The plasma frequency is Drude's, unscreened. All electrons are taken to have one mean free path λ, which isn't calculated. Correlations that make electrons heavier are left out.", "These are the figures of the magnetic order that is given, and can change much with that order.", "The remaining notes are on the crystal's structure and ground state.", "r²SCAN puts the magnetic metals Cr, Fe and Co too low in energy beside many of their compounds, so one that has been made can seem unstable, most of all where that element is among its competing phases.", "r²SCAN can give a metal moments that are too large, or that the real one lacks, and can choose the wrong order."], "caution": "The crystal's structure or ground state is in some doubt; see the notes after the results.", "values": {"plasma_frequency_eV": 2.67, "rms_fermi_velocity_1e5_m_per_s": 3.19, "resistivity_times_mean_free_path_1e-16_ohm_m2": 23.6, "lowest_plasma_frequency_eV": 2.52, "highest_plasma_frequency_eV": 2.95, "resistivity_times_mean_free_path_along_best_axis_1e-16_ohm_m2": 19.9, "resistivity_times_mean_free_path_along_worst_axis_1e-16_ohm_m2": 25.9}, "structure": {"cell": {"a": 4.063, "c": 10.172}, "sites": [["Y", "2a", 0, 0, 0], ["Fe", "2c", 0, 0.5, 0.25], ["Cu", "2d", 0, 0.5, 0.75], ["Ge", "4e", 0, 0, 0.3763]], "relaxed_in": "r²SCAN", "starting_structure": "a calculated one from the Open Quantum Materials Database"}, "ground_state": {"method": "r²SCAN", "program": "dft", "energy_above_hull_meV_per_atom": 32, "magnetic_order": "antiferromagnetic"}, "notes_on_the_results": {"notes": ["The plasma frequency is 2.52 eV in the ab plane and 2.95 along c, with a root mean square of 2.67. On their own k-mesh, these sums have 0.45 states per eV and atom at the Fermi level.", "The resistivity times λ is 25.9 × 10⁻¹⁶ Ω m² in the ab plane and 19.9 along c, with a harmonic mean of 23.6.", "The remaining notes are on the crystal's structure and ground state.", "In its magnetic order, a distortion strains the crystal by up to 0.3%, which is averaged out in the structure that is given."]}, "run_times": {"this_property": ["r²SCAN single point with band energies, 3 runs (10 atoms, 560 k-points, spin-polarised): from 50 s (bands at 236 k-points) to 77 s (bands at 84 k-points) on 16 vCPUs (AMD EPYC), summing to 3.2 min.", "BoltzTraP2, band interpolation and Boltzmann transport, 2 runs (10 atoms, 10 bands): 3 s (84 irreducible k-points) and 3 s (236 irreducible k-points) on 4 vCPUs (AMD EPYC).", "Together these used 52 vCPU-minutes."]}}